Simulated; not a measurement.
{"formula": "Ce3NiS6", "space_group": "Cmc2_1", "property": "electric field gradients and quadrupole couplings", "method": {"name": "r²SCAN", "program": "our DFT code", "known_error": "In our tests on 74 crystals, none a known magnet or with a U, 83 quadrupole couplings lay typically 10% from the measured ones, but small ones can be far off, and in four salts with nearly degenerate d orbitals Fe's Mössbauer splittings were mostly 1.6 to 3 times too large."}, "notes": ["The gradients are for atoms at rest. Vzz is the tensor's principal value of largest size. A coupling is the size of eQVzz/h, for the isotope's tabulated quadrupole moment Q (Stone, IAEA, INDC(NDS)-0833, 2021). A site's number counts its element's sites in the structure's order.", "Spin–orbit coupling is left out, which can move the gradients at and beside Ce. In our tests it moved some heavy elements' by next to nothing, and Bi's in Bi₂Se₃ by over half.", "The gradient at Ni is less sure than the known error says. In our repeats of gradients over 0.3 × 10²¹ V/m² that passed our other checks, our DFT code's and VASP's sizes differed by over a quarter at 17 of 48 sites of Ni and 12 of 44 of Ir, against 4% of all others.", "The gradients are those of the magnetic state, whose order, uneven filling of the orbitals or slight distortion can give a site a gradient or an asymmetry that the structure's symmetry forbids. Where it makes a site's atoms differ, the largest is given. An NQR line leaves out the hyperfine field of that order, which would split it.", "The remaining notes are on the crystal's structure and ground state.", "r²SCAN leaves the 4f electron of trivalent Ce at the Fermi level, which can make an insulator a metal. A partly filled 4f shell has several states in r²SCAN, and a calculation can end in one that is up to 0.1 eV per atom above the lowest.", "Without a U, r²SCAN can turn an insulating sulfide or selenide with moments into a metal, as r²SCAN did GaV₄S₈ in our tests, though most such metals had no gap in HSE06 either.", "r²SCAN can give a metal moments that are too large, or that the real one lacks, and can choose the wrong order."], "caution": "Some of these results are doubtful; see the notes after them.", "values": {"sites": {"Ce1": {"Vzz_1e21_V_per_m2": null}, "Ce2": {"Vzz_1e21_V_per_m2": null}, "Ni": {"Vzz_1e21_V_per_m2": -5.27, "asymmetry": 0.38, "isotope": "61Ni", "quadrupole_coupling_size_MHz": 20.6, "highest_NQR_line_MHz": 10.6}, "S1": {"Vzz_1e21_V_per_m2": 3.25, "asymmetry": 0.38, "Vzz_axis": "towards a neighbouring Ni", "isotope": "33S", "quadrupole_coupling_size_MHz": 5.46, "highest_NQR_line_MHz": 2.8}, "S2": {"Vzz_1e21_V_per_m2": 3.59, "asymmetry": 0.02, "Vzz_axis": "at 16° to its shortest bond (to Ni)", "isotope": "33S", "quadrupole_coupling_size_MHz": 6.02, "highest_NQR_line_MHz": 3.01}, "S3": {"Vzz_1e21_V_per_m2": -0.71, "asymmetry": 0.56, "Vzz_axis": "at 52° to its shortest bond (to Ce)", "isotope": "33S", "quadrupole_coupling_size_MHz": 1.18, "highest_NQR_line_MHz": 0.622}, "S4": {"Vzz_1e21_V_per_m2": 5.03, "asymmetry": 0.21, "Vzz_axis": "towards a neighbouring Ni", "isotope": "33S", "quadrupole_coupling_size_MHz": 8.44, "highest_NQR_line_MHz": 4.25}}}, "structure": {"cell": {"a": 10.904, "b": 13.412, "c": 6.604}, "sites": [["Ce", "4a", 0, 0.1077, 0], ["Ce", "8b", 0.1824, 0.3957, 0.078], ["Ni", "4a", 0, 0.3068, 0.6179], ["S", "4a", 0, 0.2795, 0.2743], ["S", "4a", 0, 0.4601, 0.774], ["S", "8b", 0.1604, 0.0244, 0.2897], ["S", "8b", 0.1606, 0.2374, 0.7899]], "relaxed_in": "r²SCAN", "starting_structure": "a calculated one from the Alexandria database"}, "ground_state": {"method": "r²SCAN", "program": "our DFT code", "energy_above_hull_meV_per_atom": 54, "magnetic_order": "antiferromagnetic", "kind_of_order_is_decided_in_this_method": false}, "notes_on_the_results": {"notes": ["In 10²¹ V/m², Vzz comes out as +2.91 (asymmetry 0.26) at Ce1 and −6.58 (asymmetry 0.73) at Ce2. That isn't given as a value, since the f shell may be partly filled, and this calculation can't be relied on for which of its orbitals are filled.", "At Ni, a coarser mesh of k-points may change the gradient by up to a quarter, or by 0.04 × 10²¹ V/m² where it is small.", "The remaining notes are on the crystal's structure and ground state.", "The magnetic order is undecided, since the lowest states are too close to rank with confidence."]}, "run_times": {"this_property": ["Our DFT code, r²SCAN single point with electric field gradients, with its SCF unconverged, 3 runs (40 atoms, spin-polarised): from 13 min (108 k-points) to 91 min (60 k-points) on 16 vCPUs, summing to 2.5 h.", "Our DFT code, r²SCAN single point with electric field gradients (40 atoms, 108 k-points, spin-polarised): 93 min on 32 vCPUs (Intel Xeon).", "Our DFT code, r²SCAN single point with electric field gradients (40 atoms, 60 k-points, spin-polarised): 89 min on 16 vCPUs (Intel Xeon).", "Our DFT code, r²SCAN single point, with its SCF unconverged (40 atoms, 96 k-points, spin-polarised): 3.3 h on 16 vCPUs (Intel Xeon).", "Our DFT code, r²SCAN single point (40 atoms, 96 k-points, spin-polarised): 62 min on 32 vCPUs (Intel Xeon).", "Together these used 199 vCPU-hours."]}}